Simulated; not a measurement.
{"series": "Core levels after adsorption of TiI4 on hydroxylated SiO₂", "what_changes": "its form and face", "about": "These values are gathered from the members' own records, and the series may have further members that aren't given here. A pair of members is compared in the methods that have both. The methods disagree on it if two put it in opposite orders, each by more than any stated margin, and it's otherwise too close to tell if one is within that margin. Signs are counted likewise. A percentage is null where the mean size is within the margin. Agreement between methods doesn't show that they're right.", "quantities": [{"quantity": "Ti 2p3/2 binding energy from the clean face's vacuum level, in eV", "methods_and_checks": ["Plane-wave PAW DFT in VASP 6.6.1, as the difference of total energies with and without a core hole, corrected on a surface for the hole's periodic images. Each functional takes the same structure, which r²SCAN+rVV10 in our DFT code relaxed, mostly from a learned potential's proposal. Each element's binding energies are tied to one measured line, so the functionals' agreement on their size shows little, and it's their changes between members that test them. The runs have a frozen core, and on our test molecules r²SCAN's 2p shifts of Al, Si, P and S were on average 6 to 7% larger than all-electron PySCF's, by up to 0.6 eV, and some metals' were off by as large a share or more. A small shift whose initial- and final-state parts nearly cancel can be off by a larger one. A member with unlike atoms of an element gives the sort that its note names. Unless the quantity names an element, that atom can be of another element from one member to the next, as the one that binds comes first. Outside metals each face has its own zero, its vacuum level, so a change of binding energy between faces includes that of their potentials, and spectra wouldn't show it as it stands. Members can differ in their site and coverage, and their own records have the known errors."], "members": [{"member": "α-cristobalite SiO₂(101) with 4.9 single silanols per nm²", "note": "", "r²SCAN": 462.66, "HSE06": 462.61, "PBEsol": 462.3}, {"member": "amorphous SiO₂ with 4.1 OH per nm²", "note": "", "r²SCAN": 462.46, "HSE06": 462.47, "PBEsol": 462.06}], "agreement": {"margin": 0.1, "all methods": {"on_each_member's_sign": {"agree": 2, "disagree": 0}, "on_each_pair's_order": {"agree": 1, "disagree": 0}}, "HSE06 against r²SCAN": {"on_each_member's_sign": {"agree": 2, "disagree": 0}, "on_each_pair's_order": {"agree": 1, "disagree": 0}, "mean_difference": -0.02, "mean_absolute_difference_as_percent_of_the_mean_size": 0.0, "mean_absolute_difference_in_changes_between_members_as_percent_of_their_mean_size": 30.0}, "PBEsol against r²SCAN": {"on_each_member's_sign": {"agree": 2, "disagree": 0}, "on_each_pair's_order": {"agree": 1, "disagree": 0}, "mean_difference": -0.38, "mean_absolute_difference_as_percent_of_the_mean_size": 0.1, "mean_absolute_difference_in_changes_between_members_as_percent_of_their_mean_size": 20.0}}}, {"quantity": "shift from free TiI4's Ti bonded to 4 I, in eV", "methods_and_checks": ["Plane-wave PAW DFT in VASP 6.6.1, as the difference of total energies with and without a core hole, corrected on a surface for the hole's periodic images. Each functional takes the same structure, which r²SCAN+rVV10 in our DFT code relaxed, mostly from a learned potential's proposal. Each element's binding energies are tied to one measured line, so the functionals' agreement on their size shows little, and it's their changes between members that test them. The runs have a frozen core, and on our test molecules r²SCAN's 2p shifts of Al, Si, P and S were on average 6 to 7% larger than all-electron PySCF's, by up to 0.6 eV, and some metals' were off by as large a share or more. A small shift whose initial- and final-state parts nearly cancel can be off by a larger one. A member with unlike atoms of an element gives the sort that its note names. Unless the quantity names an element, that atom can be of another element from one member to the next, as the one that binds comes first. Outside metals each face has its own zero, its vacuum level, so a change of binding energy between faces includes that of their potentials, and spectra wouldn't show it as it stands. Members can differ in their site and coverage, and their own records have the known errors."], "members": [{"member": "α-cristobalite SiO₂(101) with 4.9 single silanols per nm²", "note": "", "r²SCAN": -0.49, "HSE06": -0.47, "PBEsol": -0.52}, {"member": "amorphous SiO₂ with 4.1 OH per nm²", "note": "", "r²SCAN": -0.68, "HSE06": -0.61, "PBEsol": -0.76}], "agreement": {"margin": 0.1, "all methods": {"on_each_member's_sign": {"agree": 2, "disagree": 0}, "on_each_pair's_order": {"agree": 1, "disagree": 0}}, "HSE06 against r²SCAN": {"on_each_member's_sign": {"agree": 2, "disagree": 0}, "on_each_pair's_order": {"agree": 1, "disagree": 0}, "mean_difference": 0.045, "mean_absolute_difference_as_percent_of_the_mean_size": 7.7, "mean_absolute_difference_in_changes_between_members_as_percent_of_their_mean_size": 26.3}, "PBEsol against r²SCAN": {"on_each_member's_sign": {"agree": 2, "disagree": 0}, "on_each_pair's_order": {"agree": 1, "disagree": 0}, "mean_difference": -0.055, "mean_absolute_difference_as_percent_of_the_mean_size": 9.4, "mean_absolute_difference_in_changes_between_members_as_percent_of_their_mean_size": 26.3}}}, {"quantity": "I 3d5/2 binding energy from the clean face's vacuum level, in eV", "methods_and_checks": ["Plane-wave PAW DFT in VASP 6.6.1, as the difference of total energies with and without a core hole, corrected on a surface for the hole's periodic images. Each functional takes the same structure, which r²SCAN+rVV10 in our DFT code relaxed, mostly from a learned potential's proposal. Each element's binding energies are tied to one measured line, so the functionals' agreement on their size shows little, and it's their changes between members that test them. The runs have a frozen core, and on our test molecules r²SCAN's 2p shifts of Al, Si, P and S were on average 6 to 7% larger than all-electron PySCF's, by up to 0.6 eV, and some metals' were off by as large a share or more. A small shift whose initial- and final-state parts nearly cancel can be off by a larger one. A member with unlike atoms of an element gives the sort that its note names. Unless the quantity names an element, that atom can be of another element from one member to the next, as the one that binds comes first. Outside metals each face has its own zero, its vacuum level, so a change of binding energy between faces includes that of their potentials, and spectra wouldn't show it as it stands. Members can differ in their site and coverage, and their own records have the known errors."], "members": [{"member": "α-cristobalite SiO₂(101) with 4.9 single silanols per nm²", "note": "", "r²SCAN": 625.12, "HSE06": 625.16, "PBEsol": 625.13}, {"member": "amorphous SiO₂ with 4.1 OH per nm²", "note": "", "r²SCAN": 624.44, "HSE06": 624.49, "PBEsol": 624.45}], "agreement": {"margin": 0.1, "all methods": {"on_each_member's_sign": {"agree": 2, "disagree": 0}, "on_each_pair's_order": {"agree": 1, "disagree": 0}}, "HSE06 against r²SCAN": {"on_each_member's_sign": {"agree": 2, "disagree": 0}, "on_each_pair's_order": {"agree": 1, "disagree": 0}, "mean_difference": 0.045, "mean_absolute_difference_as_percent_of_the_mean_size": 0.0, "mean_absolute_difference_in_changes_between_members_as_percent_of_their_mean_size": 1.5}, "PBEsol against r²SCAN": {"on_each_member's_sign": {"agree": 2, "disagree": 0}, "on_each_pair's_order": {"agree": 1, "disagree": 0}, "mean_difference": 0.01, "mean_absolute_difference_as_percent_of_the_mean_size": 0.0, "mean_absolute_difference_in_changes_between_members_as_percent_of_their_mean_size": 0.0}}}, {"quantity": "shift from free TiI4's I bonded to Ti, in eV", "methods_and_checks": ["Plane-wave PAW DFT in VASP 6.6.1, as the difference of total energies with and without a core hole, corrected on a surface for the hole's periodic images. Each functional takes the same structure, which r²SCAN+rVV10 in our DFT code relaxed, mostly from a learned potential's proposal. Each element's binding energies are tied to one measured line, so the functionals' agreement on their size shows little, and it's their changes between members that test them. The runs have a frozen core, and on our test molecules r²SCAN's 2p shifts of Al, Si, P and S were on average 6 to 7% larger than all-electron PySCF's, by up to 0.6 eV, and some metals' were off by as large a share or more. A small shift whose initial- and final-state parts nearly cancel can be off by a larger one. A member with unlike atoms of an element gives the sort that its note names. Unless the quantity names an element, that atom can be of another element from one member to the next, as the one that binds comes first. Outside metals each face has its own zero, its vacuum level, so a change of binding energy between faces includes that of their potentials, and spectra wouldn't show it as it stands. Members can differ in their site and coverage, and their own records have the known errors."], "members": [{"member": "α-cristobalite SiO₂(101) with 4.9 single silanols per nm²", "note": "", "r²SCAN": -1.03, "HSE06": -1.04, "PBEsol": -1.04}, {"member": "amorphous SiO₂ with 4.1 OH per nm²", "note": "", "r²SCAN": -1.71, "HSE06": -1.71, "PBEsol": -1.72}], "agreement": {"margin": 0.1, "all methods": {"on_each_member's_sign": {"agree": 2, "disagree": 0}, "on_each_pair's_order": {"agree": 1, "disagree": 0}}, "HSE06 against r²SCAN": {"on_each_member's_sign": {"agree": 2, "disagree": 0}, "on_each_pair's_order": {"agree": 1, "disagree": 0}, "mean_difference": -0.005, "mean_absolute_difference_as_percent_of_the_mean_size": 0.4, "mean_absolute_difference_in_changes_between_members_as_percent_of_their_mean_size": 1.5}, "PBEsol against r²SCAN": {"on_each_member's_sign": {"agree": 2, "disagree": 0}, "on_each_pair's_order": {"agree": 1, "disagree": 0}, "mean_difference": -0.01, "mean_absolute_difference_as_percent_of_the_mean_size": 0.7, "mean_absolute_difference_in_changes_between_members_as_percent_of_their_mean_size": 0.0}}}, {"quantity": "shift from the substrate's own line, of a surface atom that the species has changed, in eV", "methods_and_checks": ["Plane-wave PAW DFT in VASP 6.6.1, as the difference of total energies with and without a core hole, corrected on a surface for the hole's periodic images. Each functional takes the same structure, which r²SCAN+rVV10 in our DFT code relaxed, mostly from a learned potential's proposal. Each element's binding energies are tied to one measured line, so the functionals' agreement on their size shows little, and it's their changes between members that test them. The runs have a frozen core, and on our test molecules r²SCAN's 2p shifts of Al, Si, P and S were on average 6 to 7% larger than all-electron PySCF's, by up to 0.6 eV, and some metals' were off by as large a share or more. A small shift whose initial- and final-state parts nearly cancel can be off by a larger one. A member with unlike atoms of an element gives the sort that its note names. Unless the quantity names an element, that atom can be of another element from one member to the next, as the one that binds comes first. Outside metals each face has its own zero, its vacuum level, so a change of binding energy between faces includes that of their potentials, and spectra wouldn't show it as it stands. Members can differ in their site and coverage, and their own records have the known errors."], "members": [{"member": "α-cristobalite SiO₂(101) with 4.9 single silanols per nm²", "note": "1s of surface O bonded to H and Si, and to Ti of the species; its sort is unchecked against measurements", "r²SCAN": 0.85, "HSE06": 0.9, "PBEsol": 0.77}, {"member": "amorphous SiO₂ with 4.1 OH per nm²", "note": "1s of surface O bonded to H and Si, and to Ti of the species; its sort is unchecked against measurements", "r²SCAN": 0.13, "HSE06": 0.19, "PBEsol": 0.08}], "agreement": {"margin": 0.1, "all methods": {"on_each_member's_sign": {"agree": 1, "disagree": 0, "too_close_to_tell": 1}, "on_each_pair's_order": {"agree": 1, "disagree": 0}}, "HSE06 against r²SCAN": {"on_each_member's_sign": {"agree": 2, "disagree": 0}, "on_each_pair's_order": {"agree": 1, "disagree": 0}, "mean_difference": 0.055, "mean_absolute_difference_as_percent_of_the_mean_size": 11.2, "mean_absolute_difference_in_changes_between_members_as_percent_of_their_mean_size": 1.4}, "PBEsol against r²SCAN": {"on_each_member's_sign": {"agree": 1, "disagree": 0, "too_close_to_tell": 1}, "on_each_pair's_order": {"agree": 1, "disagree": 0}, "mean_difference": -0.065, "mean_absolute_difference_as_percent_of_the_mean_size": 13.3, "mean_absolute_difference_in_changes_between_members_as_percent_of_their_mean_size": 4.2}}}]}